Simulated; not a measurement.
{"material": "amorphous Zr₇₉Si₂₁", "family": "amorphous metals", "design": {"base": "Zr", "second": "Si", "second_percent": 21, "third": null, "third_percent": 0, "fourth": null, "fourth_percent": 0}, "nominal_atomic_percent": {"Si": 21.0, "Zr": 79.0}, "method": "One cell of this glass, which learned potentials quenched from the melt and DFT then relaxed. One cell's values scatter about the glass's. So fast a quench leaves more disorder than a real glass has, and the composition may really crystallise or unmix. VASP then calculated the cells in r²SCAN at one k-point, without spin. A cell counts as relaxed if no force is over 0.15 eV/Å. For the moduli, our DFT code relaxed the atoms of this cell further, to a tolerance of 0.01 eV/Å, in r²SCAN at one k-point, at VASP's volume and with spin treated as in VASP. Atoms moved by up to 0.65 Å, so the moduli are of a slightly different structure from the other values'. Our DFT code then relaxed the atoms again under each of six strains, at ±1%. A cell gives no moduli if an atom then moves by over 0.15 Å. One k-point is coarse for a metal, so a finer mesh could move the moduli either way. The moduli are Voigt's averages, an upper bound. Neighbours are counted within the mean of their solid-angle shells, and their means are over the atoms. The mean bond length averages each kind of bond's median. The formation energy is from the elements' crystals and molecules, whose runs had their own cutoff and k-meshes, with no correction.", "check_against_measurements": {"summary": "Against measurements on amorphous metals, this method's mean error, and its root-mean-square error in a change, were: density 3% high and 9% (31 cases); Young's modulus 9% low and 17% (58 cases, and 2 with no value). Over amorphous materials of all sorts, they were 1% high and 2% for 50 bond lengths, and 1% high and 13% for 53 coordination numbers. No formation energy or thermal conductivity was compared. Magnetisations were compared almost only for alloys rich in Fe, Co and Ni. The spins start parallel, so a dilute alloy can keep a moment here and really be no ferromagnet, as Co₄₅Y₅₅ did, with 0.12 T. Moduli for which DFT relaxed the atoms under strain, as here, weren't compared with measurements. In those that were, a learned potential proposed how the atoms shift, which relaxes them less fully, and so gives stiffer values. So this record's method is probably further below measured moduli, on average, than that comparison shows.", "properties": {"density": {"bar": "missed, with an error in a change of 9%, against a bar of 5.5% and 80% for predicting no change", "least_change_taken_as_resolved": "10%"}, "Young's modulus": {"bar": "unchecked", "least_change_taken_as_resolved": "22%"}}}, "known_limit": "The mean bond length averages each kind of bond's median length, by their numbers. So it isn't a true mean, and can't show a tail of long bonds.", "atoms_in_the_cell": {"Si": 21, "Zr": 79}, "density_g_per_cm3": 6.097, "youngs_modulus_gpa": 93.809, "mean_coordination": 12.1, "mean_bond_length_angstrom": 3.121, "formation_energy_ev_per_atom": -0.331, "bulk_modulus_gpa": 102.668, "shear_modulus_gpa": 34.803, "failures": [], "structure_from_the_learned_potential": {"cubic_cell_side_angstrom": 12.845, "positions_angstrom": {"Si": [[2.58, 3.343, 3.456], [8.452, 2.702, 2.479], [10.54, 2.356, 8.194], [6.676, 5.818, 6.525], [9.522, 0.253, 0.109], [5.362, 0.692, 7.158], [0.472, 11.468, 6.417], [10.167, 4.865, 5.079], [6.57, 9.579, 10.307], [11.426, 11.768, 10.162], [8.127, 9.489, 0.942], [11.516, 9.536, 3.346], [10.22, 5.699, 12.165], [5.337, 0.249, 3.022], [2.807, 5.446, 11.473], [1.097, 3.538, 8.722], [9.023, 6.744, 3.537], [4.604, 9.447, 7.713], [1.665, 8.96, 10.121], [12.152, 7.376, 7.174], [8.124, 9.7, 6.465]], "Zr": [[10.438, 11.06, 1.502], [3.919, 10.756, 10.259], [3.786, 7.908, 2.318], [5.156, 12.811, 0.226], [9.304, 7.16, 6.332], [10.089, 2.164, 5.35], [10.234, 7.721, 1.306], [1.45, 5.879, 3.028], [11.692, 7.013, 4.296], [0.485, 8.617, 1.58], [9.402, 0.762, 10.325], [3.235, 11.732, 6.793], [4.201, 6.59, 7.279], [3.23, 4.845, 1.243], [0.185, 5.573, 0.118], [10.911, 1.265, 2.386], [0.495, 2.857, 1.524], [5.936, 10.308, 2.462], [7.59, 4.607, 4.285], [11.618, 4.271, 10.172], [3.827, 8.836, 5.125], [10.537, 2.923, 12.67], [8.753, 4.32, 7.456], [7.436, 11.539, 11.939], [2.464, 0.343, 11.635], [6.528, 7.937, 4.894], [5.42, 5.844, 12.335], [2.96, 10.639, 0.717], [11.482, 12.086, 4.469], [4.454, 5.347, 4.355], [1.829, 9.064, 7.476], [5.957, 11.4, 5.282], [10.92, 12.494, 7.611], [10.124, 6.747, 9.279], [3.25, 11.479, 3.612], [1.098, 6.311, 9.258], [7.999, 7.474, 11.588], [12.219, 0.366, 12.5], [4.274, 7.59, 9.97], [6.371, 5.202, 9.367], [1.38, 3.168, 11.443], [2.313, 3.881, 6.301], [8.044, 1.289, 7.657], [5.474, 3.41, 6.963], [6.991, 1.657, 4.851], [11.067, 9.708, 6.2], [8.647, 3.894, 10.546], [8.791, 12.115, 5.464], [7.945, 12.765, 2.378], [8.01, 4.843, 0.767], [0.413, 10.538, 11.948], [6.013, 1.435, 9.885], [3.893, 1.49, 5.031], [1.143, 11.729, 9.068], [2.496, 7.862, 12.432], [12.655, 3.682, 4.417], [12.587, 1.381, 9.785], [11.933, 4.675, 7.129], [5.4, 9.013, 12.683], [1.069, 9.585, 4.455], [5.644, 2.955, 2.287], [3.679, 4.277, 9.29], [12.089, 7.716, 11.524], [11.969, 9.323, 9.135], [2.973, 1.22, 1.69], [1.175, 0.856, 4.182], [10.63, 4.609, 2.372], [0.505, 11.845, 2.039], [7.035, 7.929, 8.257], [4.499, 2.916, 12.052], [1.604, 6.654, 5.773], [6.778, 7.193, 1.992], [3.026, 1.442, 8.643], [10.08, 10.064, 11.738], [7.45, 1.958, 12.637], [0.347, 1.502, 6.894], [9.097, 10.248, 9.03], [6.562, 11.42, 8.293], [8.851, 9.462, 3.758]]}}, "structure_relaxed_by_dft": {"cubic_cell_side_angstrom": 12.853, "positions_angstrom": {"Si": [[2.653, 3.397, 3.486], [8.421, 2.65, 2.724], [10.602, 2.27, 8.067], [6.663, 5.923, 6.503], [9.589, 0.243, 0.05], [5.373, 0.745, 7.256], [0.474, 11.494, 6.233], [10.243, 4.818, 5.121], [7.056, 9.339, 10.224], [11.331, 11.766, 10.107], [8.142, 9.512, 0.909], [11.614, 9.532, 3.28], [10.172, 5.574, 12.193], [5.461, 0.259, 3.108], [2.793, 5.435, 11.479], [1.198, 3.503, 8.779], [9.006, 6.678, 3.411], [4.217, 9.646, 7.954], [1.486, 8.85, 10.111], [12.045, 7.302, 7.224], [8.333, 9.614, 6.164]], "Zr": [[10.587, 10.918, 1.233], [3.653, 10.696, 10.506], [3.765, 8.113, 2.467], [5.199, 12.725, 0.156], [9.246, 7.073, 6.306], [10.056, 2.141, 5.231], [10.323, 7.665, 1.273], [1.401, 5.863, 3.046], [11.688, 6.968, 4.301], [0.575, 8.541, 1.542], [9.421, 0.979, 10.306], [3.151, 11.841, 6.721], [4.079, 6.561, 7.329], [3.243, 4.935, 1.292], [0.222, 5.539, 0.055], [10.842, 1.308, 2.259], [0.555, 2.87, 1.579], [6.003, 10.363, 2.483], [7.635, 4.606, 4.413], [11.537, 4.172, 10.132], [3.953, 8.949, 5.358], [10.704, 2.872, 12.566], [8.726, 4.19, 7.522], [7.521, 11.567, 11.892], [2.483, 0.368, 11.693], [6.593, 7.912, 4.653], [5.512, 5.671, 12.313], [2.945, 10.628, 0.702], [11.42, 12.096, 4.276], [4.491, 5.397, 4.445], [1.585, 9.129, 7.423], [6.08, 11.377, 5.536], [11.043, 12.493, 7.461], [10.042, 6.613, 9.311], [3.412, 11.483, 3.654], [1.071, 6.242, 9.247], [7.994, 7.307, 11.836], [12.32, 0.354, 12.523], [4.17, 7.607, 9.972], [6.626, 5.866, 9.267], [1.352, 3.125, 11.489], [2.362, 4.014, 6.415], [8.114, 0.995, 7.681], [5.556, 3.519, 7.084], [6.946, 1.685, 5.012], [11.184, 9.653, 6.11], [8.174, 4.013, 10.735], [8.874, 12.116, 5.333], [8.051, 12.744, 2.382], [8.091, 4.915, 1.097], [0.341, 10.506, 11.907], [5.991, 1.636, 9.995], [3.874, 1.586, 5.092], [1.042, 11.695, 8.962], [2.574, 7.885, 12.441], [12.728, 3.585, 4.475], [12.625, 1.328, 9.751], [11.971, 4.603, 7.184], [5.444, 9.106, 12.533], [1.219, 9.638, 4.335], [5.636, 2.995, 2.413], [3.909, 4.24, 9.438], [12.006, 7.644, 11.542], [11.768, 9.289, 9.118], [3.057, 1.205, 1.768], [1.218, 0.68, 4.227], [10.721, 4.489, 2.395], [0.564, 11.82, 2.014], [6.598, 8.427, 7.717], [4.461, 2.851, 12.313], [1.549, 6.774, 5.735], [6.657, 7.213, 1.901], [3.066, 1.403, 8.723], [9.917, 9.916, 11.454], [7.53, 1.97, 12.836], [0.485, 1.482, 6.903], [8.927, 10.672, 8.631], [6.036, 11.546, 8.887], [8.974, 9.45, 3.577]]}}, "run_times": ["tight r²SCAN relaxation in our DFT code, 6 runs (100 atoms): 31 to 43 s each on 16 vCPUs (AMD EPYC, Intel Xeon).", "r²SCAN relaxations in our DFT code at a strain of each sign, 24 runs (100 atoms): 46 to 126 s each on 16 vCPUs (AMD EPYC, Intel Xeon)."]}